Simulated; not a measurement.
{"formula": "CuCl2", "space_group": "C2/m", "property": "relaxed structure and ground state", "method": {"name": "PBEsol", "program": "VASP 6.6.1", "in_general": "The crystal is relaxed with density functional theory in VASP, a plane-wave PAW code, using PBEsol, a GGA functional, with spin. DFT starts from a learned potential's guess (PET-MAD or PET-OMat) where that lies near the starting structure, and from the starting structure too where the guess goes far. A few collinear magnetic orders are tried wherever a moment survives, and the relaxation keeps the starting symmetry unless such an order lowers it. All this is at 0 K, for perfectly ordered crystals, without zero-point energy, spin–orbit coupling, a Hubbard U or long-range dispersion forces. VASP gives the energies, forces and stresses, and our own optimiser moves the atoms and the cell, with the stress corrected for the finite cutoff."}, "caution": "Some of these results are doubtful; see the notes after them.", "structure": {"cell": {"a": 6.932, "b": 3.258, "c": 6.997, "beta": 122.2}, "sites": [["Cu", "2a", 0, 0, 0], ["Cl", "4i", 0.2653, 0, 0.7726]], "relaxed_in": "PBEsol", "starting_structure": "a measured one from the Crystallography Open Database", "before_relaxation": {"space_group": "C2/m", "cell": {"a": 6.904, "b": 3.299, "c": 6.635, "beta": 119.5}, "sites": [["Cu", "2a", 0, 0, 0], ["Cl", "4i", 0.2754, 0, 0.7706]]}}, "values": {"volume_Å3_per_atom": 22.29, "density_g_per_cm3": 3.34, "formation_energy_eV_per_atom": -0.555, "band_gap_eV": 0.49, "least_direct_gap_eV": 0.53, "magnetic_order": "antiferromagnetic", "net_spin_moment_μB_per_formula_unit": 0.0, "largest_atomic_spin_moment_μB": 0.45}, "measured": ["Measured at an unlisted temperature: a = 6.904 Å, b = 3.299 Å, c = 6.635 Å and β = 119.50° (Burns and Hawthorne, American Mineralogist 78, 187, 1993; COD 9001506). The relaxed volume is 1.7% larger. In the measured cell, the relaxed fractional coordinates put every atom within 0.08 Å of its measured place."], "notes_on_the_results": {"notes": ["Relaxed CuCl₂: space group C2/m, 3 atoms in the primitive cell, 22.29 Å³ per atom, 3.34 g/cm³", "Neighbours: Cu has 6 Cl (4 at 2.25 and 2 at 3.01 Å) [CuCl₄ square]. Cl has 3 Cu (2 at 2.25 and 1 at 3.01 Å, the nearest two 93° apart). The shortest Cu–Cu distance is 3.26 Å.", "The strongest bonds, judged by their lengths, form chains, and the shortest contact between those is Cu–Cl at 3.01 Å.", "Formation energy: −0.555 eV per atom, from fcc Cu (space group Fm-3m) and Cl₂ molecules.", "Magnetism: antiferromagnetic, with no net moment. Spins are opposed in half of the Cu–Cu pairs at 3.26 Å and in 1/4 at 3.83 Å. The spins form (111) layers 2.3 Å apart, two up and two down. The moments within atomic spheres, whose radii are about 0.4 of each atom's shortest bond and so grow with it, are Cu ±0.45; Cl ±0.15 and 0.00 μB.", "This is the lowest state found from 16 collinear starts. On one structure close to the final one, rougher runs with fewer k-points give the states these energies in meV per Cu, by the share of Cu–Cu pairs that are opposed: this order (half at 3.26 Å, 1/4 at 3.83 Å and 3/4 at 6.15 Å), −41; none at 3.26 Å, none at 3.83 Å and all at 6.15 Å, −11.6; none at 3.26 Å, all at 3.83 Å and none at 6.15 Å, −11.1; parallel, 0; all at 3.26 Å, half at 3.83 Å and half at 6.15 Å, +2.7. With each relaxed and with the full k-points, this state lies 39 meV per Cu below parallel spins. The list leaves out further states, from +0.3 up. In the list, the state at 0 is a metal.", "This order shifts atoms by up to 0.01 Å, which is averaged out in the structure above.", "Band gap (PBEsol): 0.49 eV, indirect. The least direct gap is 0.53 eV. That is in the zone of the magnetic cell, which is 4 times as large as the crystal's primitive cell and folds its bands."]}, "run_times": {"this_calculation": ["VASP, PBEsol single point, 26 runs (light settings): from 7 s (3 atoms, 240 k-points) to 95 s (12 atoms, 64 k-points, spin-polarised) on 16 vCPUs, summing to 14 min.", "The learned potential PET-OMat, finite-difference Hessian to precondition DFT's relaxation, 5 runs: from 6 s (3 atoms) to 8 s (6 atoms) on 4 vCPUs, summing to 35 s.", "VASP, PBEsol relaxation, 5 runs (spin-polarised): from 2.5 min (3 atoms, 324 k-points, 6 steps) to 8.1 min (12 atoms, 36 k-points, 8 steps) on 16 vCPUs, summing to 25 min.", "VASP, PBEsol single point with band energies (12 atoms, 84 k-points, bands at 269 k-points, spin-polarised): 6.2 min on 16 vCPUs (Intel Xeon).", "Together these used 12 vCPU-hours."]}}